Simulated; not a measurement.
{"formula": "CdSbP", "space_group": "C2", "property": "band gap under pressure", "method": {"name": "r²SCAN+rVV10, from cells of slightly less and more volume with the shape and atoms relaxed, at 0 K", "program": "dft", "known_error": "In our tests of r²SCAN on nine mostly stiff crystals without moments, the gap's dE/d ln V was on average 1.0 eV from the measured one and its dE/dP 7 meV per GPa, though a soft crystal's error per GPa can be many times that."}, "notes": ["The slopes leave out spin–orbit coupling, which can change them."], "caution": "The crystal's structure or ground state is in some doubt; see the notes after the results.", "structure": {"cell": {"a": 4.75, "b": 11.494, "c": 6.212, "beta": 111.72}, "sites": [["Cd", "2a", 0, 0, 0], ["Cd", "2b", 0, 0.3053, 0.5], ["Sb", "4c", 0.0273, 0.6653, 0.7815], ["P", "4c", 0.1934, 0.358, 0.1681]], "relaxed_in": "r²SCAN+rVV10", "starting_structure": "a calculated one from the Alexandria database"}, "values": {"gap_slope_with_pressure_meV_per_GPa": -41.0, "gap_slope_with_log_volume_eV": 1.67, "least_direct_gap_slope_with_log_volume_eV": -2.77, "hydrostatic_bulk_modulus_GPa": 40.6}, "ground_state": {"method": "r²SCAN+rVV10", "program": "dft", "energy_above_hull_meV_per_atom": 64, "band_gap_eV": 0.46, "band_gap_with_spin_orbit_eV": 0.46, "magnetic_order": "none"}, "notes_on_the_results": {"notes": ["With 2% less and more volume (steps of 0.02 in ln V), and the shape and atoms relaxed, the pressure changes by +0.84 and −0.78 GPa, which is a bulk modulus of 40.6 GPa. Each 1% of volume changes a by 0.25%, b by 0.36% and c by 0.31%, and the angles too.", "The r²SCAN+rVV10 gap changes by −36 meV when squeezed and by +30 meV when stretched, so dE/d ln V is 1.67 eV and dE/dP is −41.0 meV per GPa.", "The least direct gap changes by +55 meV when squeezed and by −56 meV when stretched, so its dE/d ln V is −2.77 eV and its dE/dP is 68.2 meV per GPa.", "The remaining notes are on the crystal's structure and ground state.", "In r²SCAN+rVV10, a gap as narrow as this crystal's is often half the real one, or less."]}, "run_times": {"this_property": ["r²SCAN+rVV10 relaxation in a fixed cell, 7 runs (6 atoms, 240 k-points): from 10 s (1 step) to 34 s (6 steps) on 16 vCPUs (AMD EPYC), summing to 2.6 min.", "r²SCAN+rVV10 single point with band energies, 3 runs (6 atoms, bands at 69 k-points): from 17 s (192 k-points) to 21 s (160 k-points) on 4 vCPUs (AMD EPYC), summing to 58 s.", "Together these used 46 vCPU-minutes."]}}